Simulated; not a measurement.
{"formula": "Ti5P3O", "space_group": "P6_3/mcm", "property": "relaxed structure and formation energy", "method": {"name": "r²SCAN", "program": "dft", "known_error": "On compounds other than oxides and halides in our tests, it missed measured formation enthalpies by 0.06 eV per atom and volumes by 1.6% on average. Its competing phases and elements may have used any of our builds. Put on one zero, their energies agreed within 0.13 meV per atom in nine of ten, but about one magnetic run in fifty ended in another state."}, "notes": ["A learned potential took the relaxation's first steps, and DFT finished it. No distortion of lower symmetry was looked for, except any that an order of spins or orbitals brings, so the crystal may be unstable against one.", "The hull is built from a list of measured and predicted phases of these elements, in the same method. Most of those were relaxed by a learned potential and then loosely by DFT, which in a few left the potential's cell as it was.", "In our tests the cohesive energies of 22 transition metals missed by 0.4 eV per atom on average, and a compound carries its elements' errors in proportion.", "The states at the Fermi level are averaged over about 0.1 eV.", "A label such as Ti1 counts that element's sites, in the structure's order.", "The formation energy is relative to ω-Ti (lower in r²SCAN than its usual form), black P (measured enthalpies usually start from red P or else from white P, which lies higher) and O₂ molecules.", "Our list of phases has no other structure of this formula, so none was compared."], "values": {"formation_energy_eV_per_atom": -1.622, "energy_above_hull_meV_per_atom": 6, "cohesive_energy_eV_per_atom": 5.67, "band_gap_eV": 0.0, "states_at_fermi_level_per_eV_per_atom": 0.41, "unenhanced_sommerfeld_coefficient_mJ_per_K2_per_mol_of_atoms": 0.97, "density_g_per_cm3": 5.0, "volume_Å3_per_atom": 12.86, "magnetic_order": "none", "dimensions_of_bonding": 3, "is_polar": false, "nearest_neighbours_Å": {"Ti–O": 2.17, "Ti–P": 2.5}, "neighbours": {"Ti1": "6 P at 2.55 Å and 8 Ti (2 at 2.60 and 6 at 3.07 Å)", "Ti2": "2 O at 2.17 Å (74° apart), 5 P (2 at 2.50, 1 at 2.57 and 2 at 2.84 Å) and 10 Ti (2 at 3.00, 4 at 3.07 and 4 at 3.12 Å) [TiO₂P₅ pentagonal bipyramid]", "P": "9 Ti at 2.50 to 2.84 Å", "O": "6 Ti at 2.17 Å"}, "lowest_mixture_of_other_formulas": [{"formula": "Ti3P2", "space_group": "Pnma", "share_of_atoms": 0.741, "formation_energy_eV_per_atom": -1.274, "structure_is_by_analogy": true}, {"formula": "Ti2O3", "space_group": "R-3c", "share_of_atoms": 0.185, "formation_energy_eV_per_atom": -3.164, "structure_is_from": "the Materials Project"}, {"formula": "TiP", "space_group": "P6_3/mmc", "share_of_atoms": 0.074, "formation_energy_eV_per_atom": -1.314, "structure_is_from": "the Materials Project"}], "energy_above_that_mixture_meV_per_atom": 6}, "structure": {"cell": {"a": 7.169, "c": 5.2}, "sites": [["Ti", "4d", "1/3", "2/3", 0], ["Ti", "6g", 0.2417, 0, 0.25], ["P", "6g", 0.6004, 0, 0.25], ["O", "2b", 0, 0, 0]], "relaxed_in": "r²SCAN", "before_relaxation": {"source": "a guess, made by putting other elements into another crystal's structure, and relaxing or resizing it with learned potentials", "space_group": "P6_3/mcm", "cell": {"a": 7.191, "c": 5.12}, "sites": [["Ti", "4d", "1/3", "2/3", 0], ["Ti", "6g", 0.242, 0, 0.25], ["P", "6g", 0.5992, 0, 0.25], ["O", "2b", 0, 0, 0]]}}, "notes_on_the_results": {"notes": ["Through its 6 P, Ti1 shares faces with 8 Ti, edges with 3 Ti, and corners with 18 Ti (Ti–P–Ti 125 to 147°). Through its 5 P and 2 O, Ti2 shares faces with 10 Ti, edges with 2 Ti, and corners with 16 Ti.", "The relaxed crystal is itself among the listed phases, one built by analogy with a form of Ti₅Ga₃O.", "No lower state came from starting with parallel spins."]}, "run_times": {"relaxation_and_ground_state": ["The learned potential PET-MAD, first guess at the structure, which DFT may not use (18 atoms): 9 s on 4 vCPUs (Intel Xeon).", "r²SCAN single point, 5 runs (18 atoms): from 10 s (175 k-points, light settings) to 23 s (490 k-points) on 4 vCPUs (AMD EPYC), summing to 82 s.", "r²SCAN relaxation, 2 runs (18 atoms): 11 s (490 k-points, 4 steps) and 12 s (216 k-points, 5 steps) on 16 vCPUs (AMD EPYC).", "r²SCAN single point with band energies (18 atoms, 288 k-points, bands at 104 k-points): 13 s on 16 vCPUs (AMD EPYC).", "Together these used 16 vCPU-minutes."]}}